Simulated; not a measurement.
{"formula": "C16H20Mo6N6O22Zn", "space_group": "P-1", "property": "relaxed structure and formation energy", "method": {"name": "r²SCAN+rVV10", "program": "dft", "known_error": "On molecular and organic crystals with hydrogen in our tests, none with a Hubbard U, it put 14 formation energies 0.1 eV per atom below their measured enthalpies, and made volumes 5% too small, on average. Its competing phases and elements may have used any of our builds. Put on one zero, their energies agreed within 0.13 meV per atom in nine of ten, but about one magnetic run in fifty ended in another state."}, "notes": ["The hull is built from a list of measured and predicted phases of these elements, in the same method. Most of those were relaxed by a learned potential and then loosely by DFT, which in a few left the potential's cell as it was.", "In our tests the cohesive energies of 22 transition metals missed by 0.4 eV per atom on average, and a compound carries its elements' errors in proportion.", "The formation energy leaves out zero-point energy, which matters with so much hydrogen, and in our tests those of compounds rich in N–H bonds lay 0.06 to 0.19 eV per atom below their measured enthalpies.", "An organic compound can lie far above the hull and still keep, since its bonds change only over high barriers.", "The groups are judged by their atoms' distances, and leave out bonds to metals.", "A label such as Mo1 counts that element's sites, in the structure's order.", "Our list of phases has no other structure of this formula, so none was compared.", "The gap in r²SCAN+rVV10 is typically 20 to 30% too narrow, by our tests."], "values": {"formation_energy_eV_per_atom": -0.893, "energy_above_hull_meV_per_atom": 155, "cohesive_energy_eV_per_atom": 5.11, "band_gap_eV": 2.87, "gap_is_direct": true, "least_direct_gap_eV": 2.87, "density_g_per_cm3": 2.94, "volume_Å3_per_atom": 10.27, "magnetic_order": "none", "covalent_groups_of_non_metals_per_formula_unit": {"C8H8N3": 2, "H2O": 2}, "dimensions_of_bonding": 2, "is_polar": false, "nearest_neighbours_Å": {"O–H": 0.97, "N–H": 1.02, "C–H": 1.08, "C–N": 1.34, "C–C": 1.37, "Mo–O": 1.7, "Zn–O": 2.03}, "neighbours": {"Zn": "4 O (2 at 2.03 and 2 at 2.09 Å) and 2 N at 2.15 Å [ZnO₄N₂ octahedron, angles 85 to 95°]", "Mo1 and Mo3": "6 O at 1.70 to 2.32 Å [MoO₆ octahedron, uneven bonds, angles 72 to 105°]", "Mo2": "6 O (4 at 1.72 to 1.96 and 2 at 2.27 to 2.28 Å) [MoO₆ octahedron, uneven bonds, angles 72 to 106°]", "C1, C4 and C8": "1 H at 1.08 Å, 1 N at 1.34 Å and 1 C at 1.37 to 1.39 Å (N–C–C 111 to 120°)", "C2, C5 and C7": "1 H at 1.08 Å and 2 C at 1.37 to 1.40 Å (C–C–C 105 to 120°)", "C3": "1 N at 1.35 Å and 2 C at 1.39 and 1.45 Å", "C6": "3 C (2 at 1.40 and 1 at 1.45 Å)", "O1, O7, O8, O9 and O10": "1 Mo at 1.70 to 1.72 Å", "O2": "1 Mo at 1.74 Å and 1 Zn at 2.03 Å (Mo–O–Zn 162°)", "O3": "3 Mo (1 at 1.96, 1 at 2.12 and 1 at 2.28 Å)", "O4 and O5": "3 Mo at 1.87 to 2.28 Å", "O6": "2 H at 0.97 and 0.98 Å (110° apart) and 1 Zn at 2.09 Å", "O11": "3 Mo (1 at 1.89, 1 at 2.17 and 1 at 2.32 Å)", "N1": "1 C at 1.34 Å, 1 N at 1.34 Å (C–N–N 106°) and 1 Zn at 2.15 Å", "N2": "1 H at 1.02 Å, 1 N at 1.34 Å and 1 C at 1.35 Å (N–N–C 112°)", "N3": "1 H at 1.03 Å and 2 C at 1.34 Å (C–N–C 122°)", "H1": "1 N at 1.02 Å, facing 1 O at 2.19 Å (N–H···O 120°)", "H2, H3, H4, H5, H9 and H10": "1 C at 1.08 Å", "H6 and H8": "1 O at 0.97 to 0.98 Å, facing 1 O at 1.81 to 1.86 Å (O–H···O 149 to 157°)", "H7": "1 N at 1.03 Å, facing 1 O at 1.95 Å (N–H···O 153°)"}, "shortest_distances_of_other_pairs_Å": {"Mo–Mo": 3.28, "Zn–Mo": 3.73}, "lowest_mixture_of_other_formulas": [{"formula": "NH4CH2O2N", "space_group": "Ibam", "share_of_atoms": 0.387, "formation_energy_eV_per_atom": -0.731, "structure_is_from": "the Materials Project"}, {"formula": "MoO2", "space_group": "P2_1/c", "share_of_atoms": 0.222, "formation_energy_eV_per_atom": -2.156, "structure_is_from": "the Materials Project"}, {"formula": "C", "share_of_atoms": 0.169}, {"formula": "NH4HCO3", "space_group": "Pccn", "share_of_atoms": 0.141, "formation_energy_eV_per_atom": -0.965, "structure_is_from": "the Materials Project"}, {"formula": "Zn2Mo3O8", "space_group": "P6_3mc", "share_of_atoms": 0.046, "formation_energy_eV_per_atom": -2.039, "structure_is_from": "OQMD"}, {"formula": "ZnCO3", "space_group": "R-3c", "share_of_atoms": 0.035, "formation_energy_eV_per_atom": -1.623, "structure_is_from": "the Materials Project"}], "energy_above_that_mixture_meV_per_atom": 155}, "structure": {"cell": {"a": 7.606, "b": 9.981, "c": 10.202, "alpha": 106.76, "beta": 92.32, "gamma": 99.19}, "sites": [["Zn", "1a", 0, 0, 0], ["Mo", "2i", 0.0065, 0.9044, 0.6189], ["Mo", "2i", 0.3044, 0.1958, 0.6414], ["Mo", "2i", 0.4913, 0.0727, 0.3574], ["C", "2i", 0.1618, 0.7152, 0.8838], ["C", "2i", 0.1693, 0.6079, 0.3], ["C", "2i", 0.1862, 0.6398, 0.0665], ["C", "2i", 0.2155, 0.5393, 0.3918], ["C", "2i", 0.2212, 0.6096, 0.929], ["C", "2i", 0.2253, 0.5693, 0.1672], ["C", "2i", 0.3248, 0.4596, 0.1319], ["C", "2i", 0.3704, 0.3968, 0.2286], ["O", "2i", -0.0015, 0.7278, 0.5933], ["O", "2i", 0.0133, 0.0267, 0.2057], ["O", "2i", 0.0475, 0.1272, 0.5944], ["O", "2i", 0.2535, 0.96, 0.6197], ["O", "2i", 0.2586, 0.088, 0.4102], ["O", "2i", 0.2648, 0.1055, 0.0171], ["O", "2i", 0.3153, 0.2382, 0.8181], ["O", "2i", 0.3346, 0.3556, 0.6055], ["O", "2i", 0.4253, 0.7531, 0.6263], ["O", "2i", 0.4498, 0.993, 0.1836], ["O", "2i", 0.4814, 0.8736, 0.4046], ["N", "2i", 0.094, 0.8043, 0.9853], ["N", "2i", 0.1082, 0.7565, 0.0943], ["N", "2i", 0.316, 0.4381, 0.355], ["H", "2i", 0.0713, 0.8143, 0.185], ["H", "2i", 0.091, 0.691, 0.3338], ["H", "2i", 0.1637, 0.7301, 0.7833], ["H", "2i", 0.1761, 0.5636, 0.4952], ["H", "2i", 0.2779, 0.5215, 0.8692], ["H", "2i", 0.3048, 0.1364, 0.9389], ["H", "2i", 0.3489, 0.3906, 0.4273], ["H", "2i", 0.3519, 0.0561, 0.0466], ["H", "2i", 0.3663, 0.4218, 0.0295], ["H", "2i", 0.4501, 0.3143, 0.2097]], "relaxed_in": "r²SCAN+rVV10", "before_relaxation": {"source": "a measured one from the Crystallography Open Database", "space_group": "P-1", "cell": {"a": 7.614, "b": 10.089, "c": 10.327, "alpha": 105.9, "beta": 91.72, "gamma": 98.75}, "sites": [["Zn", "1a", 0, 0, 0], ["Mo", "2i", 0.0006, 0.9092, 0.6213], ["Mo", "2i", 0.2992, 0.1919, 0.6373], ["Mo", "2i", 0.4995, 0.0762, 0.3628], ["C", "2i", 0.155, 0.7142, 0.8873], ["C", "2i", 0.1756, 0.6116, 0.3001], ["C", "2i", 0.1858, 0.6405, 0.0662], ["C", "2i", 0.218, 0.5429, 0.3918], ["C", "2i", 0.2179, 0.6111, 0.9329], ["C", "2i", 0.2265, 0.5713, 0.169], ["C", "2i", 0.3176, 0.4578, 0.1338], ["C", "2i", 0.3594, 0.3954, 0.2277], ["O", "2i", 0.0027, 0.7359, 0.5948], ["O", "2i", 0.0154, 0.0303, 0.2061], ["O", "2i", 0.0421, 0.1232, 0.5934], ["O", "2i", 0.2529, 0.9627, 0.621], ["O", "2i", 0.2588, 0.0914, 0.4129], ["O", "2i", 0.2668, 0.0979, 0.0113], ["O", "2i", 0.3118, 0.2344, 0.8112], ["O", "2i", 0.3258, 0.35, 0.6017], ["O", "2i", 0.4262, 0.7541, 0.6287], ["O", "2i", 0.4507, 0.9971, 0.1938], ["O", "2i", 0.4827, 0.8743, 0.4118], ["N", "2i", 0.0921, 0.8062, 0.9865], ["N", "2i", 0.1091, 0.7584, 0.0966], ["N", "2i", 0.3087, 0.438, 0.3535], ["H", "2i", 0.076, 0.7972, 0.1749], ["H", "2i", 0.1125, 0.6855, 0.326], ["H", "2i", 0.1566, 0.7184, 0.7985], ["H", "2i", 0.1836, 0.5695, 0.4795], ["H", "2i", 0.2705, 0.5378, 0.8832], ["H", "2i", 0.2967, 0.114, 0.9377], ["H", "2i", 0.3358, 0.3959, 0.4114], ["H", "2i", 0.3396, 0.0535, 0.0384], ["H", "2i", 0.3494, 0.4254, 0.0459], ["H", "2i", 0.4239, 0.3222, 0.205]]}}, "measured": ["Measured at 298 K: a = 7.614 Å, b = 10.089 Å, c = 10.327 Å, α = 105.90°, β = 91.72° and γ = 98.75° (Li et al., Journal of Solid State Chemistry, 2014; COD 1562309). The relaxed volume is 3.0% smaller. In the measured cell, the relaxed fractional coordinates put every atom but H within 0.11 Å of its measured place, and every H within 0.24 Å. A measured place of H is often rough, above all where it was found with X-rays, which hardly see H and put it too near the atom that it is bonded to."], "notes_on_the_results": {"notes": ["DFT reaches this structure both by itself and after a learned potential has taken the relaxation's first steps. No distortion of lower symmetry was looked for, except any that an order of spins or orbitals brings, so the crystal may be unstable against one.", "Through its 4 O and 2 N, Zn shares corners with 2 Mo. Through its 6 O, Mo1 shares edges with 3 Mo, and corners with 1 Zn and 2 Mo (Mo–O–Mo 151 to 156°). Through its 6 O, Mo2 shares edges with 4 Mo. Through its 6 O, Mo3 shares edges with 3 Mo, and corners with 2 Mo (Mo–O–Mo 151 to 156°). That count leaves out C.", "The strongest bonds, judged by their lengths, form layers, and the shortest contact between those is O–H at 1.95 Å. Between atoms other than H it is O–N at 2.84 Å.", "The formation energy is relative to hcp Zn, bcc Mo, graphite, O₂ molecules, N₂ molecules and H₂ molecules.", "No moments survive from a start with parallel spins.", "The band gap is direct, at the zone-boundary point k = (0.5, 0, −0.5). The valence bands are as high at the zone-boundary point k = (0.5, −0.5, 0.5), to within 0.01 eV. Here k is in the reciprocal axes of the conventional cell."]}, "run_times": {"relaxation_and_ground_state": ["The learned potential PET-MAD, first guess at the structure, which DFT may not use (71 atoms): 37 s on 4 vCPUs (AMD EPYC).", "r²SCAN+rVV10 single point, 2 runs (71 atoms, 18 k-points, spin-polarised): 23 to 25 s each on 16 vCPUs (AMD EPYC).", "r²SCAN+rVV10 relaxation, 4 runs (71 atoms): from 26 s (12 k-points, 9 steps) to 56 s (18 k-points, 14 steps) on 16 vCPUs (AMD EPYC), summing to 2.3 min.", "r²SCAN+rVV10 single point with band energies, 3 runs (71 atoms, 18 k-points): from 18 s (bands at 15 k-points) to 39 s (bands at 61 k-points) on 16 vCPUs (AMD EPYC), summing to 93 s.", "Together these used 77 vCPU-minutes."]}}